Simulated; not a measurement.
{"formula": "CuNiAsS2", "space_group": "Cmc2_1", "property": "optical response and colour of a metal", "method": {"name": "r²SCAN", "program": "dft", "known_error": "In our tests on 21 metals, its reflectance near 633 nm missed the measured one by 4 percentage points in the median, but by 19 to 28 in copper, TiN and AuAl₂, and in an earlier test by 38 in VN."}, "notes": ["The spectrum is that of independent particles, without local fields or spin–orbit coupling. The free electrons' damping isn't calculated, but taken as 0.1 eV. The transitions between bands are smeared by 0.1 eV, and their lifetimes, which would smooth peaks and dips, are left out.", "A reflectance is a flat surface's at normal incidence, and the colour is that of its mirror reflection in daylight. They and ε are means over polarisations. The film is free-standing and has that mean ε, and the sunlight is AM1.5G. The sphere is far smaller than the wavelength, and a value for a range is a mean over photon energy.", "r²SCAN puts the filled d bands of Cu too high, so any transitions from them begin too low, in a true metal by some tenths of an eV.", "The lowest plasmon is taken as the first energy at which ε₁ rises through zero with an ε₂ under 2, or under 5 if that zero is sharp. The strongest peak of energy loss can lie far higher. Over 8 eV ε₁ often grazes zero, so the plasmon can be many eV wide, and another zero could have counted. Its energy hasn't been tested against measurement."], "values": {"unscreened_plasma_energy_of_free_electrons_eV": 1.93, "least_unscreened_plasma_energy_over_polarisations_eV": 1.59, "polarisation_of_plasmon_and_onset": "along a", "lowest_plasmon_eV": 21.44, "interband_onset_eV": null, "reflectance_percent": {"450 nm": 44, "550 nm": 44, "633 nm": 48, "650 nm": 48}, "permittivity_at_633_nm": {"ε1": 2.8, "ε2": 16}, "interband_ε2": {"0.5 eV": 34, "0.75 eV": 32, "1 eV": 24, "1.25 eV": 24, "1.5 eV": 18, "2 eV": 16, "3 eV": 11, "5 eV": 3.7}, "colour_CIELAB": {"L*": 73, "a*": 3, "b*": 1, "C*": 3}, "sunlight_absorbed_by_an_opaque_piece_percent": 51, "daylight_through_a_10_nm_film_percent": 31, "width_of_hyperbolic_range_eV": 0.0, "absorption_of_a_small_sphere_in_water_um2_per_um3": {"400 to 700 nm": 17, "700 to 1350 nm": 5.6}, "mean_interband_ε2_from_800_to_2500_nm": 27}, "structure": {"cell": {"a": 3.584, "b": 15.611, "c": 5.718}, "sites": [["Cu", "4a", 0, 0.048, 0], ["Ni", "4a", 0, 0.3249, 0.0105], ["As", "4a", 0, 0.2652, 0.3943], ["S", "4a", 0, 0.0872, 0.6219], ["S", "4a", 0, 0.3793, 0.6434]], "relaxed_in": "r²SCAN", "starting_structure": "a guess, made by putting other elements into another crystal's structure, and relaxing or resizing it with learned potentials"}, "ground_state": {"method": "r²SCAN", "program": "dft", "energy_above_hull_meV_per_atom": 7, "magnetic_order": "none"}, "notes_on_the_results": {"notes": ["The free electrons' plasma energy is 1.93 eV (2.3 along a, 1.6 along b and 1.9 along c). The plasmon is given for light polarised along a, where the crystal conducts best. That polarisation's ε₁ first rises through zero at 0.32 eV, but with an ε₂ of 51 that is too damped to count as a plasmon. The lowest zero that is sharp, or has little loss, is the plasmon at 21.44 eV.", "Up to 8 eV, the mean ε₂ of the transitions between bands has local peaks of 39 at 0.6 eV and 7.5 at 7.1 eV. For light polarised along a, the ε₂ of the transitions between bands is already over 1 at 0.3 eV, the lowest energy that is looked at, so no onset is given. A clear window, in which it stays under 1 just above the plasmon, is looked for only where the plasmon lies under 5 eV.", "At 633 nm, depending on the polarisation, it reflects 49% along a, 49% along b and 45% along c, a contrast of 4 points.", "Between 0.5 and 5 eV, a small sphere of it in water absorbs with its most prominent peak at 4.92 eV, where its cross-section for each volume is 70 μm² per μm³ and ε is −0.13 + 3.9i for the polarisation that absorbs most. The sphere's plasmon needs ε₁ near −3.5 and a small ε₂.", "From 3.05 eV to 4.94 eV, ε₁ is negative for one polarisation and positive for another, and that is the widest of several such stretches. But to count as hyperbolic it has to be larger in size than ε₂ in both, and no such range is 0.05 eV wide. Within that stretch it comes nearest at 4.28 eV, where ε is 0.08 + 5.2i along a, 1.3 + 7.3i along b and −1.8 + 7.2i along c."]}, "run_times": {"this_property": ["r²SCAN single point with independent-particle optics (10 atoms, 360 k-points, 59 empty bands, k·p interpolation between the k-points): 31 min on 4 vCPUs (AMD EPYC)."]}}